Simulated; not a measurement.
{"formula": "KGa2Cl7", "space_group": "Pna2_1", "property": "refractive index and optical absorption", "method": {"name": "r²SCAN+rVV10 by independent particles, moved to HSE06's gap, without excitons, local fields, phonons or spin–orbit coupling", "program": "dft", "known_error": "In our tests on 54 crystals with direct gaps over 1.2 eV, it missed the refractive index measured below the gap by 3% on average, while Abbe numbers were about a quarter too high, and absorption near the edge was often only half the measured."}, "notes": ["The onsets rest on HSE06's gap, which is too narrow in such halides, and leave out excitons, which lower a real edge and so take back part of that error. In our tests on five, that gap lay from 1.5 eV under the measured edge of absorption to 0.3 above it.", "The remaining notes are on the crystal's structure and ground state.", "The gap of a halide in r²SCAN+rVV10 is typically 25 to 35% too narrow, by our tests."], "caution": "The crystal's structure or ground state is in some doubt; see the notes after the results.", "values": {"refractive_index_at_long_wavelengths": 1.69, "electronic_permittivity": 2.87, "refractive_index_at_589_nm": 1.72, "birefringence_at_long_wavelengths": 0.002, "birefringence_at_589_nm": 0.002, "abbe_number": 44, "onset_of_direct_absorption_at_1_per_μm_eV": 5.84, "onset_above_band_gap_eV": 0.03, "onset_of_direct_absorption_at_10_per_μm_eV": 6.35, "direct_absorption_at_589_nm_per_μm": 0, "efficiency_of_an_ideal_solar_cell_0.5_μm_thick_by_direct_absorption_percent": 0.0}, "structure": {"cell": {"a": 11.636, "b": 8.72, "c": 10.643}, "sites": [["K", "4a", 0.1151, 0.1197, 0], ["Ga", "4a", 0.1114, 0.6196, 0.1395], ["Ga", "4a", 0.1748, 0.0719, 0.3828], ["Cl", "4a", 0.0054, 0.8102, 0.1979], ["Cl", "4a", 0.0102, 0.1683, 0.3335], ["Cl", "4a", 0.0261, 0.4628, 0.0145], ["Cl", "4a", 0.1604, 0.8665, 0.4968], ["Cl", "4a", 0.2084, 0.5103, 0.2863], ["Cl", "4a", 0.2091, 0.5537, 0.7264], ["Cl", "4a", 0.2462, 0.7488, 0.0184]], "relaxed_in": "r²SCAN+rVV10", "starting_structure": "a calculated one from the Open Quantum Materials Database"}, "ground_state": {"method": "r²SCAN+rVV10", "program": "dft", "energy_above_hull_meV_per_atom": 0, "magnetic_order": "none"}, "notes_on_the_results": {"notes": ["Every transition is moved up by 0.90 eV, which makes the least direct gap 5.81 eV, as in HSE06. That is also its band gap.", "The transition across r²SCAN+rVV10's least direct gap, at Γ, is allowed: its Kane energy 2|p|²/m is 3.34 eV, as a mean over polarisations (4.2 along a, 2.4 along b and 3.4 along c). That is summed over the 3 transitions within about 0.03 eV of the lowest.", "The polarisations' onsets lie close together: their spread, from where one reaches 1 per μm to where all do, is 0.03 eV.", "Up to 13 eV, the mean ε₂, smoothed by 0.1 eV, has peaks of 1.7 at 6.9 eV, 4.5 at 9.6 eV and 4.2 at 11.2 eV.", "The remaining notes are on the crystal's structure and ground state.", "Learned potentials relaxed some other structures of this formula and put them higher, and DFT didn't calculate them, so one may still be lower."]}, "run_times": {"this_property": ["HSE06 single point with band energies (40 atoms, 4 k-points, bands at 4 k-points): 31 s on 32 vCPUs (AMD EPYC).", "r²SCAN+rVV10 single point with independent-particle optics (40 atoms, 16 k-points, 360 bands, k·p interpolation between the k-points): 68 s on 16 vCPUs (AMD EPYC).", "r²SCAN+rVV10 single point with independent-particle optics (40 atoms, 16 k-points, 1 k-point for the optics, 107 empty bands): 35 s on 16 vCPUs (AMD EPYC).", "Together these used 44 vCPU-minutes."]}}